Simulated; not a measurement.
{"formula": "YAu2Al", "space_group": "R-3m", "property": "plasma frequency and Fermi velocity", "method": {"name": "r²SCAN", "program": "The DFT code and BoltzTraP2 26.3.1", "known_error": "In our tests on 28 metals, its plasma frequencies missed the measured ones by 13% in the median and were mostly too high, most of all in the magnets Fe and FeSn, at 1.7 and 2.6 times the measured."}, "notes": ["BoltzTraP2 interpolated the bands from 765 irreducible k-points. The sums over the Fermi surface are at 300 K, without spin–orbit coupling. The plasma frequency is Drude's, unscreened. All electrons are taken to have one mean free path λ, which isn't calculated. Correlations that make electrons heavier are left out."], "structure": {"cell": {"a": 4.484, "c": 13.951}, "sites": [["Y", "3a", 0, 0, 0], ["Au", "6c", 0, 0, 0.2197], ["Al", "3b", 0, 0, 0.5]], "relaxed_in": "r²SCAN", "starting_structure": "a calculated one from the Alexandria database"}, "values": {"plasma_frequency_eV": 6.36, "rms_fermi_velocity_1e5_m_per_s": 8.45, "resistivity_times_mean_free_path_1e-16_ohm_m2": 10.7, "lowest_plasma_frequency_eV": 5.12, "highest_plasma_frequency_eV": 6.9, "resistivity_times_mean_free_path_along_best_axis_1e-16_ohm_m2": 9.53, "resistivity_times_mean_free_path_along_worst_axis_1e-16_ohm_m2": 14.4}, "ground_state": {"method": "r²SCAN", "program": "dft", "energy_above_hull_meV_per_atom": 71, "magnetic_order": "none"}, "notes_on_the_results": {"notes": ["The plasma frequency is 6.90 eV in the ab plane and 5.12 along c, with a root mean square of 6.36. On their own k-mesh, these sums have 0.44 states per eV and atom at the Fermi level.", "The resistivity times λ is 9.53 × 10⁻¹⁶ Ω m² in the ab plane and 14.4 along c, with a harmonic mean of 10.7.", "The remaining notes are on the crystal's structure and ground state.", "Another structure of this formula, one from Alexandria in space group P6_3/mmc, lies 55 meV per atom below the crystal."]}, "run_times": {"this_property": ["r²SCAN single point with band energies, 4 runs (4 atoms, 675 k-points): from 10 s (bands at 111 k-points) to 24 s (bands at 320 k-points) on 4 vCPUs (Intel Xeon), summing to 72 s.", "r²SCAN single point with band energies (4 atoms, 675 k-points, bands at 765 k-points): 10 s on 16 vCPUs (Intel Xeon).", "BoltzTraP2, band interpolation and Boltzmann transport, 3 runs (4 atoms, 4 bands): from 10 s (280 irreducible k-points) to 17 s (765 irreducible k-points) on 4 vCPUs (AMD EPYC), summing to 38 s.", "Together these used 10 vCPU-minutes."]}}